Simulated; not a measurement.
{"formula": "AgRhO2", "space_group": "R-3m", "property": "infrared spectrum", "method": {"name": "r²SCAN, from the harmonic vibrations at Γ and the Born charges", "program": "dft", "known_error": "In our tests of r²SCAN on 200 measured infrared and Raman lines of 41 crystals, half of the frequencies were within 1.6% and nine in ten within 7%, soft ones worst, but no intensity was compared with a measurement."}, "notes": ["By symmetry, the optical modes are A1g + Eg, seen in Raman spectra alone; and 2A2u + 2Eu, seen in infrared spectra alone.", "The lines are at their harmonic, transverse frequencies. Stability away from Γ wasn't calculated. Intensities are areas, averaged over directions and for a mole of the formula as it's written. A relative one has the largest as 100, and is null where symmetry forbids the line. Brackets give the direction of the field that is absorbed. Only the main shares of the kinetic energy are given. A line with no motion named may still stretch bonds.", "The remaining notes are on the crystal's structure and ground state.", "r²SCAN puts Cu's and Ag's filled d levels too high, so such a compound's gap is typically 0.8 to 1.5 eV too narrow, and can close."], "values": {"infrared_active_lines": 4, "strongest_line_cm-1": 555, "its_intensity_km_per_mol": 1281, "total_intensity_km_per_mol": 1646, "highest_polar_longitudinal_frequency_cm-1": 642, "lines": [{"frequency_cm-1": 86, "symmetry": "Eu (⊥ c)", "relative_intensity": 0, "raman_active": false, "kinetic_energy": "Ag 55%, Rh 37%"}, {"frequency_cm-1": 252, "symmetry": "A2u (∥ c)", "relative_intensity": 2, "raman_active": false, "kinetic_energy": "Ag 53%, Rh 46%"}, {"frequency_cm-1": 491, "symmetry": "Eg", "relative_intensity": null, "raman_active": true, "kinetic_energy": "O 100%", "motion": "stretches Rh–O"}, {"frequency_cm-1": 555, "symmetry": "Eu (⊥ c)", "relative_intensity": 100, "raman_active": false, "kinetic_energy": "O 79%, Rh 21%", "motion": "stretches Rh–O"}, {"frequency_cm-1": 584, "symmetry": "A1g", "relative_intensity": null, "raman_active": true, "kinetic_energy": "O 100%", "motion": "stretches Ag–O and Rh–O"}, {"frequency_cm-1": 616, "symmetry": "A2u (∥ c)", "relative_intensity": 26, "raman_active": false, "kinetic_energy": "O 85%", "motion": "stretches Ag–O and Rh–O"}]}, "structure": {"cell": {"a": 3.075, "c": 18.684}, "sites": [["Ag", "3a", 0, 0, 0], ["Rh", "3b", 0, 0, 0.5], ["O", "6c", 0, 0, 0.1126]], "relaxed_in": "r²SCAN", "starting_structure": "a calculated one from the Materials Project"}, "ground_state": {"method": "r²SCAN", "program": "dft", "energy_above_hull_meV_per_atom": 0, "magnetic_order": "none"}, "notes_on_the_results": {"notes": ["The Born charges, as means over directions and each element's atoms, are 1.12 for Ag, 2.69 for Rh and −1.91 for O."]}, "run_times": {"this_property": ["r²SCAN DFPT Γ-point phonons, permittivity and Born charges with their ground state (4 atoms, 400 k-points, 400-point k-mesh for the density and further k-points of its own for the field's response): 33 s on 4 vCPUs (Intel Xeon)."]}}